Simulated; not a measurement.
{"formula": "AcIF2", "space_group": "P-3m1", "property": "one free layer's structure and bands, and the energy to peel it off the crystal", "method": {"name": "r²SCAN+rVV10, with HSE06 for the gap that is marked so", "program": "dft", "known_error": "In our tests its exfoliation energies lay within the wide scatter of measurements for three crystals and 35% under the one measurement for a fourth, the gaps of 11 monolayers were on average a fifth narrower than tunnelling spectra give on a substrate (which itself narrows them), and the ionisation energies of three dichalcogenides were within 0.15 eV of the usual values on a substrate, so that with the narrow gaps their affinities came out 0.4 to 0.6 eV too large, while wide-gap BN's ionisation energy was 1.5 eV too small. Those tests were all without HSE06."}, "notes": ["The layer's other figures leave out spin–orbit coupling.", "The shortest contact between the crystal's layers is I–I.", "The layer was relaxed with about 14 Å of vacuum between its images, keeping its symmetry, and wasn't tested for distortions or unstable vibrations. Its cell is converged to about 0.3% by its stress, with any steps made between relaxations in fixed cells.", "The space group and the ground state are the bulk crystal's, as are the sizes of the errors in the later notes, though their warnings about the method hold for the layer too.", "The remaining notes are on the crystal's structure and ground state.", "The gap of a halide in r²SCAN+rVV10 is typically 25 to 35% too narrow, by our tests.", "With spin–orbit coupling a gap in r²SCAN+rVV10 is usually too narrow, so it needn't be nearer the real one than the gap without."], "caution": "Some of these results are doubtful; see the notes after them.", "values": {"exfoliation_energy_meV_per_Å2": 12.1, "exfoliation_energy_meV_per_atom": 25, "exfoliation_energy_from_a_better_stacking_meV_per_Å2": 12.3, "layer_band_gap_eV": 4.98, "layer_gap_is_direct": null, "layer_least_direct_gap_eV": 5.01, "layer_least_direct_gap_at": "Γ", "layer_band_gap_hse06_eV": 5.56, "layer_band_gap_with_spin_orbit_eV": 4.66, "layer_ionisation_energy_eV": 7.07, "layer_electron_affinity_eV": 2.09, "layer_magnetic_order": "none", "layer_thickness_between_outermost_nuclei_Å": 8.29, "layer_strain_when_freed_percent": 0.0, "layer_spacing_in_the_crystal_Å": 11.74, "shortest_contact_between_layers_Å": 4.26}, "structure": {"free_layer": {"layer_group_in_its_standard_setting": "p-3m1", "cell": {"a": 4.344, "b": 4.344, "gamma": 120.0}, "columns": ["element", "x", "y", "height_Å"], "atoms": [["Ac", 0.3333, 0.6667, -1.814], ["Ac", 0.6667, 0.3333, 1.814], ["I", 0.6667, 0.3333, -4.144], ["I", 0.3333, 0.6667, 4.144], ["F", 0.0, 0.0, -1.594], ["F", 0.6667, 0.3333, -0.692], ["F", 0.3333, 0.6667, 0.692], ["F", 0.0, 0.0, 1.594]], "relaxed_in": "r²SCAN+rVV10"}, "bulk_crystal": {"cell": {"a": 4.344, "c": 11.736}, "sites": [["Ac", "2d", "1/3", "2/3", 0.1545], ["I", "2d", "1/3", "2/3", 0.6469], ["F", "2c", 0, 0, 0.1358], ["F", "2d", "1/3", "2/3", 0.941]], "relaxed_in": "r²SCAN+rVV10", "starting_structure": "a guess, made by putting other elements into another crystal's structure, and relaxing or resizing it with learned potentials"}}, "ground_state": {"method": "r²SCAN+rVV10", "program": "dft", "energy_above_hull_meV_per_atom": 0, "magnetic_order": "none"}, "notes_on_the_results": {"notes": ["By an estimate from runs of rigid layers, the crystal would gain 0.2 meV/Å² by sliding its layers to another stacking.", "The layer's gap comes out indirect, with its valence top at Γ and its conduction bottom at M, but by under 0.1 eV, too little for the method to settle.", "In HSE06, by the DFT code, at the same positions and without spin–orbit coupling, the layer's gap is 5.56 eV, direct or nearly so. The crystal's gap in HSE06 is 5.40 eV.", "In the DFT code's r²SCAN+rVV10, the layer's gap is 4.66 eV with spin–orbit coupling and 4.98 eV without."]}, "run_times": {"this_property": ["r²SCAN+rVV10 single point, 6 runs (8 atoms): from 19 s to 67 s (both of those: 108 k-points) on 4 vCPUs (Intel Xeon), summing to 3.4 min.", "r²SCAN+rVV10 relaxation in a fixed cell, 2 runs (8 atoms, 36 k-points, cell with vacuum): 60 s (2 steps) and 1.8 min (5 steps) on 4 vCPUs (Intel Xeon).", "r²SCAN+rVV10 single point with band energies, 4 runs (8 atoms, cell with vacuum): from 33 s (36 k-points, bands at 15 k-points) to 47 s (27 k-points, bands at 32 k-points) on 4 vCPUs (Intel Xeon), summing to 2.7 min.", "HSE06 single point with band energies, 2 runs (8 atoms): 25 s (36 k-points, bands at 1 k-point) and 30 s (25 k-points, bands at 2 k-points, cell with vacuum) on 16 vCPUs (Intel Xeon).", "r²SCAN+rVV10+SOC single point with band energies, 2 runs (8 atoms, 25 k-points, cell with vacuum): 37 s (bands at 9 k-points) and 86 s (with a search for the band edges over many further k-points) on 16 vCPUs (Intel Xeon).", "Together these used 83 vCPU-minutes."]}}